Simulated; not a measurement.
{"formula": "NaNiCl4", "space_group": "P-1", "property": "refractive index and optical absorption", "method": {"name": "r²SCAN+U+rVV10 by independent particles, moved to HSE06's gap, without excitons, local fields, phonons or spin–orbit coupling", "program": "dft", "known_error": "We have no test on magnets, and in our tests on 54 other crystals with direct gaps over 1.2 eV, it missed the refractive index measured below the gap by 3% on average."}, "notes": ["HSE06 can hold up moments and open a false gap in a compound that is really a metal, as many with one d electron or a mixed valence are.", "The onsets share the error of HSE06's gap. In our tests on 44 magnetic insulators of 3d metals, HSE06 missed the measured gap, mostly an edge of absorption, by 0.7 eV on average, and was usually too wide.", "The remaining notes are on the crystal's structure and ground state.", "In our tests on five chlorides and bromides, the gap in r²SCAN with a U was up to 1.5 eV too narrow.", "r²SCAN+U+rVV10 can choose the wrong magnetic order, or give one to a crystal that really has none."], "caution": "Some of these results are doubtful; see the notes after them.", "values": {"refractive_index_at_long_wavelengths": 2.4, "electronic_permittivity": 5.94, "refractive_index_at_589_nm": 2.06, "refractive_index_at_589_nm_by_polarisation": {"at 25° from b": 2.46, "at 25° from c": 1.92, "at 37° from a": 1.82}, "birefringence_at_long_wavelengths": 0.961, "birefringence_at_589_nm": 0.636, "abbe_number": null, "onset_of_direct_absorption_at_1_per_μm_eV": 1.21, "onset_above_band_gap_eV": 0.0, "onset_of_direct_absorption_at_10_per_μm_eV": 1.45, "direct_absorption_at_589_nm_per_μm": 26, "efficiency_of_an_ideal_solar_cell_0.5_μm_thick_by_direct_absorption_percent": 33.2}, "structure": {"cell": {"a": 3.588, "b": 5.81, "c": 6.701, "alpha": 107.06, "beta": 90.03, "gamma": 101.81}, "sites": [["Na", "1a", 0, 0, 0], ["Ni", "1f", 0.5, 0, 0.5], ["Cl", "2i", 0.1326, 0.2386, 0.4184], ["Cl", "2i", 0.4134, 0.7508, 0.1698]], "relaxed_in": "r²SCAN+U+rVV10 (U = 2.4 eV on Ni)", "starting_structure": "a calculated one from the Alexandria database"}, "ground_state": {"method": "r²SCAN+U+rVV10", "program": "dft", "energy_above_hull_meV_per_atom": 132, "magnetic_order": "antiferromagnetic"}, "notes_on_the_results": {"notes": ["Every transition is moved up by 0.83 eV, which makes the least direct gap 1.21 eV, as in HSE06. That is also its band gap.", "The transition across r²SCAN+U+rVV10's least direct gap is weak: its Kane energy 2|p|²/m is 0.11 eV, as a mean over polarisations. The first transition at that point whose mean Kane energy is 1 eV or more lies 1.87 eV higher.", "Some polarisation reaches 1 per μm at 1.21 eV, and at 1.46 eV all of them do, a spread of 0.25 eV. The first polarisation lies at 23° from c and the last at 38° from a, 85° apart.", "Up to 8 eV, the mean ε₂, smoothed by 0.1 eV, has peaks of 7.0 at 1.7 eV, 3.7 at 3.7 eV and 1.7 at 5.7 eV.", "Light of 589 nm lies above the direct gap, so the index there is the real part of a complex one, which we haven't tested and which can change fast with the wavelength. The mean index doesn't rise from 656 nm to 486, where it is 2.27 and 1.74, so it has no Abbe number.", "The mean indices, the absorption, its onsets and the efficiency are from n and k averaged over the three principal polarisations, whose permittivities are the eigenvalues of the complex tensor. The electronic permittivity is the mean of those eigenvalues in the static limit, and so needn't be the mean index squared. At 589 nm the three polarisations have indices of 1.78, 1.81 and 2.58, and coefficients 4πk/λ of 24, 1.9 and 52 per μm. The principal polarisations aren't all linear here, so their indices differ from those of linear ones, which give the birefringence. The onsets that are given for single polarisations are for linear ones, which needn't be these. Where the polarisations differ much, a real film or powder can be far from their mean, depending on its grains' size and orientation.", "Sunlight (AM1.5G) offers 39.4 mA/cm² above the band gap of 1.21 eV, of which a film 500 nm thick on a mirror, with no reflection at its front, absorbs 39.2. With only the radiative loss of a perfect absorber with that gap, a film's efficiency would be 33.2%. That is as uncertain as the absorption near the edge.", "The shift exceeds the gap that it corrects, so the strength of the absorption near the edge is uncertain. Where that absorption is strong, the index is uncertain too, even at long wavelengths. In a magnet one shift for all transitions is crude, and those within an ion's own shell, which colour many such crystals, are missing. Local fields would lower the index and the absorption most for light polarised perpendicular to its layers. In our tests on four layered semiconductors, that index less the one within the layers was 0.2 to 0.6 too high, so a large birefringence may be half the real one, and a small one many times too small or of the wrong sign."]}, "run_times": {"this_property": ["HSE06 single point with band energies (12 atoms, 36 k-points, bands at 8 k-points, spin-polarised): 27 s on 16 vCPUs (Intel Xeon).", "r²SCAN+U+rVV10 single point with independent-particle optics (12 atoms, 162 k-points, 115 bands, k·p interpolation between the k-points, spin-polarised): 90 s on 16 vCPUs (Intel Xeon).", "r²SCAN+U+rVV10 single point with independent-particle optics (12 atoms, 162 k-points, 1 k-point for the optics, 26 empty bands, spin-polarised): 50 s on 16 vCPUs (Intel Xeon).", "Together these used 45 vCPU-minutes."]}}